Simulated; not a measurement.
{"formula": "Cu2CdSiS4", "space_group": "Pmn2_1", "property": "relaxed structure and ground state", "method": {"name": "optB86b-vdW", "program": "VASP 6.6.1", "in_general": "The crystal is relaxed with density functional theory in VASP, a plane-wave PAW code, using optB86b-vdW, a nonlocal van der Waals functional, with spin. DFT starts from a learned potential's guess (PET-MAD or PET-OMat) where that lies near the starting structure, and from the starting structure too where the guess goes far. A few collinear magnetic orders are tried wherever a moment survives, and the relaxation keeps the starting symmetry unless such an order lowers it. All this is at 0 K, for perfectly ordered crystals, without zero-point energy, spin–orbit coupling or a Hubbard U. VASP gives the energies, forces and stresses, and our own optimiser moves the atoms and the cell, with the stress corrected for the finite cutoff."}, "values": {"volume_Å3_per_atom": 19.19, "density_g_per_cm3": 4.28, "formation_energy_eV_per_atom": -0.548, "band_gap_eV": 1.02, "least_direct_gap_eV": 1.02, "magnetic_order": "none"}, "structure": {"cell": {"a": 7.618, "b": 6.444, "c": 6.255}, "sites": [["Cu", "4b", 0.2482, 0.1766, 0], ["Cd", "2a", 0, 0.3481, 0.4962], ["Si", "2a", 0, 0.6804, 0.9921], ["S", "2a", 0, 0.3571, 0.9019], ["S", "2a", 0, 0.7094, 0.336], ["S", "4b", 0.2251, 0.8414, 0.8644]], "relaxed_in": "optB86b-vdW", "starting_structure": "a calculated one from the Materials Project", "before_relaxation": {"space_group": "Pmn2_1", "cell": {"a": 7.661, "b": 6.495, "c": 6.284}, "sites": [["Cu", "4b", 0.2482, 0.1756, 0], ["Cd", "2a", 0, 0.349, 0.497], ["Si", "2a", 0, 0.6812, 0.993], ["S", "2a", 0, 0.3594, 0.9047], ["S", "2a", 0, 0.7099, 0.3356], ["S", "4b", 0.2239, 0.8411, 0.8655]]}}, "notes_on_the_results": {"notes": ["Relaxed Cu₂CdSiS₄: space group Pmn2_1, 16 atoms in the primitive cell, 19.19 Å³ per atom, 4.28 g/cm³", "Neighbours: Cu has 4 S (1 at 2.29, 2 at 2.30 and 1 at 2.33 Å) [CuS₄ tetrahedron, angles 101 to 114°]. Cd has 4 S (1 at 2.53, 1 at 2.54 and 2 at 2.56 Å) [CdS₄ tetrahedron]. Si has 4 S at 2.16 Å [SiS₄ tetrahedron, angles 105 to 112°]. S1 has 1 Si at 2.16 Å, 2 Cu at 2.30 Å and 1 Cd at 2.54 Å. S2 has 1 Si at 2.16 Å, 2 Cu at 2.30 Å and 1 Cd at 2.53 Å. S3 has 1 Si at 2.16 Å, 2 Cu at 2.29 and 2.33 Å and 1 Cd at 2.56 Å. The shortest Cu–Cd distance is 3.61 Å, Cu–Si 3.71 Å, Cd–Si 3.77 Å and Cu–Cu 3.78 Å.", "Formation energy: −0.548 eV per atom, from fcc Cu (space group Fm-3m), hcp Cd (space group P6_3/mmc), Si (space group Fd-3m) and orthorhombic S₈ (space group Fddd).", "Magnetism: no moments survive from a start with parallel spins.", "Band gap (optB86b-vdW): 1.02 eV, direct, at Γ."]}, "run_times": {"this_calculation": ["VASP, optB86b-vdW single point, 2 runs (16 atoms): 36 s (3×3×3 k-mesh, spin-polarised, light settings) and 67 s (72 k-points) on 32 vCPUs.", "The learned potential PET-OMat, finite-difference Hessian to precondition DFT's relaxation (16 atoms): 12 s on 4 vCPUs (AMD EPYC).", "VASP, optB86b-vdW relaxation (16 atoms, 36 k-points, 3 steps): 1.9 min on 32 vCPUs (AMD EPYC).", "VASP, optB86b-vdW single point with band energies (16 atoms, 36 k-points, bands at 76 k-points): 2.1 min on 32 vCPUs (AMD EPYC).", "Together these used 3.1 vCPU-hours."]}}